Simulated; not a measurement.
{"formula": "Sr2VWO6", "space_group": "C2/m", "property": "orbital make-up of the electronic states", "method": {"name": "r²SCAN+U (U = 1 eV on V and 3 eV on W), with Löwdin's projections of the states", "program": "our DFT code", "known_error": "In our tests on eleven compounds of Cr to Ni, VASP's U, which acts on other orbitals than our DFT code's, gave the d states 1 to 9 points more of the valence edge, in one made the lowest empty state another band's, and moved the d states' centre up by up to 0.4 eV and the anion's p down by up to 0.6 in the five where those were compared, while another choice of orbitals often changes a share by 10 to 60% of itself."}, "notes": ["Our DFT code projects the states on free atoms' orbitals, made orthogonal by Löwdin's method, and our own script averages over energy, so counts and shares are approximate.", "A shell's centre is the mean energy of the middle 80% of its filled states, over all its element's atoms, and its marks are the means around their 10% and 90% points. Its count includes its share of the bonds, so a formally empty shell has one too.", "What a shell has below the lowest energy that is counted, as in the 2s bands of N, O and F, is left out, so its count can be short.", "Energies are from the valence-band top, and states are counted down to −12 eV. A shell may have gaps between its marks, so its centre is a mean and needn't be a level. Weight in a distant band can pull a mark far out, and the centre too.", "The U lowers the filled states of the shell that it acts on and raises the empty ones, so these figures depend on its size.", "The shares of the highest filled and the lowest empty state are means over any states that are degenerate with them. Those within 0.3 eV can differ, since a flatter band nearby can outweigh that state.", "The rest of the states lies in shells that aren't named, such as most elements' outer s, or in no orbital, as between the atoms. Most metals' empty p shells aren't projected on, so their neighbours' counts and shares take in part of that weight.", "The empty d shell of Sr is projected on for the shares, and not for the counts.", "The d shell of Sr is wide enough to take in part of the neighbours' states, so its weight in the filled states can be too high.", "These states are calculated without spin–orbit coupling, which would split W 5d.", "The remaining notes are on the crystal's structure and ground state.", "The crystal's structure is within 0.1 Å of space group I4/m.", "The gap in r²SCAN+U may be too narrow, but a U on Mo or W can also open a gap in a crystal that is really a metal.", "The magnetic orders were compared without spin–orbit coupling, which is strong on W, and can change which is lowest.", "r²SCAN+U can choose the wrong magnetic order, or give one to a crystal that really has none."], "caution": "The crystal's structure or ground state is in some doubt; see the notes after the results.", "values": {"filled_shells": {"V 3d": {"electrons_per_atom": 3.2, "centre_eV": -2.76, "lower_mark_eV": -6.5, "upper_mark_eV": -0.4}, "W 5d": {"electrons_per_atom": 3.3, "centre_eV": -5.64, "lower_mark_eV": -7.2, "upper_mark_eV": -0.4}, "O 2p": {"electrons_per_atom": 5.1, "centre_eV": -4.65, "lower_mark_eV": -6.9, "upper_mark_eV": -2.9}}, "shares_within_0.3_eV_of_the_valence_band_top_percent": {"W 5d": 36, "O 2p": 33, "V 3d": 26, "Sr 4d": 3, "the rest": 2}, "shares_within_0.3_eV_of_the_conduction_band_bottom_percent": {"V 3d": 73, "O 2p": 16, "W 5d": 8, "Sr 4d": 2, "the rest": 2}, "shares_of_the_highest_filled_state_percent": {"W 5d": 54, "O 2p": 38, "Sr 4d": 4, "the rest": 4}, "shares_of_the_lowest_empty_state_percent": {"V 3d": 76, "O 2p": 13, "W 5d": 8, "Sr 4d": 2, "the rest": 1}}, "structure": {"cell": {"a": 7.858, "b": 7.977, "c": 5.561, "beta": 135.04}, "sites": [["Sr", "4g", 0, 0.2512, 0], ["V", "2c", 0, 0, 0.5], ["W", "2d", 0, 0.5, 0.5], ["O", "4h", 0, 0.2497, 0.5], ["O", "4i", 0.2294, 0, 0.4409], ["O", "4i", 0.2794, 0, 0.998]], "relaxed_in": "r²SCAN+U (U = 1 eV on V and 3 eV on W)", "starting_structure": "a calculated one from the Alexandria database"}, "ground_state": {"method": "r²SCAN+U", "program": "our DFT code", "energy_above_hull_meV_per_atom": 0, "magnetic_order": "antiferromagnetic"}, "notes_on_the_results": {"notes": ["The remaining notes are on the crystal's structure and ground state.", "The lowest calculated mixture of competing phases rests on the fitted energy of W, with which that metal's compounds are usually off by 0.1 eV for each of its atoms, and seldom by over 0.3. Alloys and other metal-rich compounds of W are left out in r²SCAN+U, and one of them might lower the mixture.", "The electrons with a U may settle in several states, and this is the lowest that a search found in this cell."]}, "run_times": {"this_property": ["Our DFT code, r²SCAN+U single point with density of states, 2 runs (20 atoms, 144 k-points, 700-point k-mesh for the density of states, spin-polarised): 2.6 to 3.8 min each on 16 vCPUs (AMD EPYC).", "Of these, the runs added for the analysis of the shells (methods run: r²SCAN+U) used 60 vCPU-minutes.", "Of these, the runs added for the analysis of the band edges (methods run: r²SCAN+U) used 42 vCPU-minutes.", "A calculation may also rest on runs that weren't added for it."]}}